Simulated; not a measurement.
{"formula": "Ba3W2O9", "space_group": "R-3c", "property": "point defect", "of": {"defect": "La on Ba's site"}, "method": {"name": "HSE06 supercell at one k-point, with the atoms held where r²SCAN left them after a search in PBEsol, and corrected for its size", "program": "VASP 6.6.1, with our DFT code for the band gap and the permittivities, and pydefect 0.10.1 for the correction", "known_error": "Twenty donors' levels were 0.13 eV from measured ones on average, but the eight deeper than 0.1 eV were 0.3 off and the worst 1.2."}, "notes": ["Charges from +1 to −1 were calculated, in a supercell of 56 atoms whose images lie 10.2 Å apart. There, at one mean-value k-point, away from Γ, VASP relaxed nine defect structures with PBEsol, and then, with r²SCAN, the best at each charge that the defect held. A relaxation stops, often at its first step in the second functional, once it is predicted to gain under 4 meV more in the first or 8 meV in the second, and that gain is counted. One that runs out of steps may have up to 50 meV left. The size correction (after Kumagai and Oba) uses a static permittivity of 17.2 to 18.2 by axis.", "Where La has a partly filled d or f shell, its levels are less sure, since its structures and spins are r²SCAN's, and a hybrid too can misplace such a shell.", "This La has its usual valence at a charge of +1, so at −1 the last electrons may be trapped on the host's atoms beside it. Only the nearest neighbours are listed, so longer bonds may be left out.", "In such a compound of W, HSE06's gap may be too wide as well as too narrow, and the levels' depths err with it.", "The remaining notes are on the crystal's structure and ground state.", "In a wide-gap oxide of Ti, V, Nb, Ta, Mo or W, the gap in r²SCAN is typically 0 to 15% below the measured edge of absorption, by our tests."], "caution": "Some of these results are doubtful; see the notes after them.", "values": {"host_band_gap_eV": 5.01, "stable_charges": [1, -1], "transition_levels": [{"charges": "+1/-1", "above_valence_band_eV": 3.94, "below_conduction_band_eV": 1.07}]}, "structure": {"cell": {"a": 10.158, "c": 13.996}, "sites": [["Ba", "18e", 0.3291, 0, 0.25], ["W", "12c", 0, 0, 0.145], ["O", "18e", 0.8549, 0, 0.25], ["O", "36f", -0.0014, 0.1604, 0.0897]], "relaxed_in": "r²SCAN", "starting_structure": "a measured one from the Crystallography Open Database"}, "ground_state": {"method": "r²SCAN", "program": "our DFT code", "energy_above_hull_meV_per_atom": 0, "magnetic_order": "none"}, "notes_on_the_results": {"notes": ["VASP then ran HSE06 on four of the defect's structures and on the perfect cell, with the atoms held. Those are the states that were stable in r²SCAN or might become so, and the hybrid hasn't tested any other charge. The valence-band top is the perfect cell's highest level, moved by r²SCAN's step from its k-point to the true top, and the gap of 5.0 eV is HSE06's by our DFT code. These values leave out spin–orbit coupling, which narrows the ground state's gap by 0.05 eV.", "As the Fermi level rises through the gap, the defect's charge goes from +1 to −1. (+1/−1) lies 3.94 eV above the valence-band top and 1.07 eV below the conduction-band bottom. It takes more than one electron at once (negative U), and there the charge 0 lies 0.21 eV higher.", "Counting from the valence-band top, the study from r²SCAN's energies, in the same gap, has (+1/0) at 3.85 eV; (0/−1) unsettled at 4.13 eV. That study's energy at a charge of 0 isn't plain r²SCAN's, whose self-interaction tends to spread a carrier. The trapped electron's energy is taken from its orbital, as calculated in the same structure without that carrier. Not all of that study's levels are settled.", "At a charge of +1, it has 10 O at 2.50 to 3.13 Å, where Ba had 12 O at 2.82 to 3.03 Å (of which 2 O are now 3.22 to 3.28 Å away), and lies 0.3 Å off the site. At a charge of −1, it has 7 O at 2.32 to 2.88 Å, where Ba had 12 O at 2.82 to 3.03 Å (of which 5 O are now 3.19 to 3.35 Å away), and lies 0.4 Å off the site.", "With self-interaction taken out, the study in r²SCAN traps an electron 1.16 eV from the conduction-band bottom, at a charge of 0. Methods can differ by half an eV or more on such a carrier, even on one structure."]}, "run_times": {"this_property": ["Our DFT code, HSE06 single point with band energies (28 atoms, 3×3×3 k-mesh, bands at 2 k-points): 1.7 min on 16 vCPUs (AMD EPYC).", "Our DFT code, r²SCAN single point with band energies (28 atoms, 54 k-points, bands at 4 k-points): 16 s on 4 vCPUs (AMD EPYC).", "Our DFT code, r²SCAN DFPT Γ-point phonons, permittivity and Born charges with their ground state (28 atoms, 3×3×3 k-mesh, further k-points of its own for the field's response): 56 s on 16 vCPUs (AMD EPYC).", "pydefect, finite-size charge corrections, 17 runs: 2 to 4 s each on 4 vCPUs (AMD EPYC), summing to 39 s.", "Its runs, timed or not, include those on the perfect crystal, and the semilocal search for the defect's structures."]}}